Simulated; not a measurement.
{"formula": "C17H15BrO2S", "space_group": "P-1", "property": "refractive index and optical absorption", "method": {"name": "r²SCAN+rVV10 by independent particles, moved to HSE06's gap, without excitons, local fields, phonons or spin–orbit coupling", "program": "dft", "known_error": "In our tests on three crystals of molecules or rare-gas atoms the refractive index was 6 to 9% too high, partly because their relaxed cells are denser than the measured ones."}, "notes": ["Local fields, which are strong in a molecule or a molecular ion, would lower the index most along its bonds, and can halve the birefringence, though they hardly changed a carbonate's.", "The onsets rest on HSE06's gap, which is too narrow in such crystals, and leave out excitons, which lower a real edge and so take back much of that error, or reverse it. In our two tests, that gap lay 0.3 and 0.4 eV above the measured edge of absorption.", "Coordinates of k are in the reciprocal axes of the conventional cell.", "The remaining notes are on the crystal's structure and ground state.", "In a crystal of molecules, the gap in r²SCAN+rVV10 was typically 35 to 45% narrower than by G₀W₀ in our tests."], "structure": {"cell": {"a": 7.523, "b": 9.625, "c": 10.95, "alpha": 75.27, "beta": 80.81, "gamma": 67.88}, "sites": [["C", "2i", 0.0096, 0.3289, 0.1778], ["C", "2i", 0.0255, 0.4336, 0.3655], ["C", "2i", 0.0559, 0.3065, 0.3012], ["C", "2i", 0.0467, 0.2036, 0.1229], ["C", "2i", 0.1379, 0.1547, 0.3621], ["C", "2i", 0.1301, 0.0523, 0.1842], ["C", "2i", 0.1765, 0.0283, 0.3086], ["C", "2i", 0.2605, 0.8973, 0.4064], ["C", "2i", 0.2689, 0.9515, 0.5096], ["C", "2i", 0.3027, 0.9683, 0.7255], ["C", "2i", 0.342, 0.8805, 0.6332], ["C", "2i", 0.3749, 0.9014, 0.8433], ["C", "2i", 0.434, 0.3129, 0.6822], ["C", "2i", 0.4414, 0.3252, -0.0036], ["C", "2i", 0.4763, 0.3417, 0.2167], ["C", "2i", 0.4546, 0.7245, 0.6643], ["C", "2i", 0.4856, 0.7454, 0.8748], ["H", "2i", 0.0177, 0.4551, 0.6994], ["H", "2i", 0.053, 0.5552, 0.8763], ["H", "2i", 0.0829, 0.5659, 0.555], ["H", "2i", 0.1582, 0.4181, 0.4042], ["H", "2i", 0.1533, 0.9579, 0.14], ["H", "2i", 0.2112, 0.0881, 0.7049], ["H", "2i", 0.3416, 0.971, 0.9136], ["H", "2i", 0.3565, 0.4471, -0.0128], ["H", "2i", 0.3484, 0.3048, 0.6145], ["H", "2i", 0.3513, 0.2683, 0.9762], ["H", "2i", 0.3871, 0.4624, 0.1961], ["H", "2i", 0.3719, 0.4251, 0.7075], ["H", "2i", 0.4386, 0.6872, 0.0761], ["H", "2i", 0.4465, 0.2207, 0.7659], ["H", "2i", 0.5096, 0.3462, 0.4053], ["O", "2i", 0.1943, 0.1088, 0.4827], ["O", "2i", 0.2121, 0.7039, 0.2946], ["S", "2i", 0.3286, 0.705, 0.3926], ["Br", "2i", 0.0227, 0.7555, 0.0463]], "relaxed_in": "r²SCAN+rVV10", "starting_structure": "a measured one from the Crystallography Open Database"}, "values": {"refractive_index_at_long_wavelengths": 1.89, "electronic_permittivity": 3.59, "refractive_index_at_589_nm": 1.99, "refractive_index_at_589_nm_by_polarisation": {"at 21° from a": 1.62, "at 23° from b": 1.96, "at 23° from c": 2.33}, "birefringence_at_long_wavelengths": 0.558, "birefringence_at_589_nm": 0.713, "abbe_number": 11, "onset_of_direct_absorption_at_1_per_μm_eV": 3.58, "onset_above_band_gap_eV": 0.03, "onset_of_direct_absorption_at_10_per_μm_eV": 3.58, "direct_absorption_at_589_nm_per_μm": 0, "efficiency_of_an_ideal_solar_cell_0.5_μm_thick_by_direct_absorption_percent": 0.9}, "ground_state": {"method": "r²SCAN+rVV10", "program": "dft", "energy_above_hull_meV_per_atom": 201, "magnetic_order": "none"}, "notes_on_the_results": {"notes": ["Every transition is moved up by 0.65 eV, which makes the least direct gap 3.58 eV, as in HSE06. The band gap in HSE06 is 3.55 eV, and without phonons nothing is absorbed between the two.", "The transition across r²SCAN+rVV10's least direct gap, at a point near k = (0.5, 0.46, 0.25), is weak: its Kane energy 2|p|²/m is 0.65 eV, as a mean over polarisations. The first transition at that point whose mean Kane energy is 1 eV or more lies 0.04 eV higher. But absorption is strong just above that gap, so the transition across the least direct gap doesn't describe the edge.", "Some polarisation reaches 1 per μm at 3.58 eV, and at 4.04 eV all of them do, a spread of 0.46 eV. The first polarisation lies at 25° from c and the last at 37° from c, 54° apart.", "Up to 11 eV, the mean ε₂, smoothed by 0.1 eV, has 5 peaks, of which the lowest in energy and the most prominent are 7.6 at 3.7 eV, 2.8 at 5.7 eV, 3.3 at 6.2 eV and 2.1 at 9.1 eV.", "The remaining notes are on the crystal's structure and ground state.", "Its volume ends 6% smaller than in the measured structure from which it began. The calculation leaves out thermal and zero-point expansion."]}, "run_times": {"this_property": ["HSE06 single point with band energies (72 atoms, 12 k-points, bands at 8 k-points): 41 s on 32 vCPUs (AMD EPYC).", "r²SCAN+rVV10 single point with independent-particle optics (72 atoms, 30 k-points, 280 bands, k·p interpolation between the k-points): 44 s on 16 vCPUs (AMD EPYC).", "r²SCAN+rVV10 single point with independent-particle optics (72 atoms, 30 k-points, 1 k-point for the optics, 100 empty bands): 39 s on 16 vCPUs (Intel Xeon).", "Together these used 44 vCPU-minutes."]}}